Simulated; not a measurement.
{"formula": "Mg5ZnAl2", "space_group": "Cmcm", "property": "orbital make-up of the electronic states", "method": {"name": "r²SCAN, with Löwdin's projections of the states", "program": "our DFT code", "known_error": "In our tests on 61 crystals, our DFT code and VASP agreed within 0.05 eV on a centre and 1 point on a share nine times in ten, but another choice of orbitals often changes a share by 10 to 60% of itself, and typically moves a centre by 0.1 eV, or by 0.3 for an early metal's d and 0.7 for a metal's p."}, "notes": ["Our DFT code projects the states on free atoms' orbitals, made orthogonal by Löwdin's method, and our own script averages over energy, so counts and shares are approximate.", "A shell's centre is the mean energy of the middle 80% of its filled states, over all its element's atoms, and its marks are the means around their 10% and 90% points. Its count includes its share of the bonds, so a formally empty shell has one too.", "In our tests against measurement (in arXiv:1505.05245 and arXiv:2007.11150), r²SCAN put the d states of Zn and Cd 1.6 to 3.2 eV too high.", "Energies are from the Fermi level, and states are counted down to −17 eV. A shell may have gaps between its marks, so its centre is a mean and needn't be a level. Weight in a distant band can pull a mark far out, and the centre too.", "Densities of states are of both spins, and are converged to about 5%, except beside narrow peaks and in dips. Those at the Fermi level are averaged over about 0.1 eV, so beside a steep edge they take in its tail."], "caution": "Some of these results are doubtful; see the notes after them.", "values": {"filled_shells": {"Zn 3d": {"electrons_per_atom": 10.0, "centre_eV": -7.94, "lower_mark_eV": -8.1, "upper_mark_eV": -7.7}, "Al 3p": {"electrons_per_atom": 3.2, "centre_eV": -3.2, "lower_mark_eV": -6.7, "upper_mark_eV": -0.7}}, "states_at_the_fermi_level_per_eV_per_atom": 0.39, "mean_states_per_eV_per_atom_in_ranges_from_the_fermi_level": {"−1.5 to 0 eV": 0.35, "−0.3 to 0 eV": 0.37, "0 to 0.3 eV": 0.41, "0 to 1.5 eV": 0.4}, "shares_at_the_fermi_level_percent": {"Al 3p": 27, "the rest": 73}, "states_at_the_fermi_level_per_eV_per_atom_of_its_element": {"Zn 3d": 0.012, "Al 3p": 0.42}}, "structure": {"cell": {"a": 3.139, "b": 10.597, "c": 19.102}, "sites": [["Mg", "4c", 0, 0.015, 0.25], ["Mg", "8f", 0, 0.1338, 0.0298], ["Mg", "8f", 0, 0.4141, 0.1125], ["Zn", "4c", 0, 0.2959, 0.25], ["Al", "8f", 0, 0.3146, 0.6561]], "relaxed_in": "r²SCAN", "starting_structure": "a calculated one from the Alexandria database"}, "ground_state": {"method": "r²SCAN", "program": "our DFT code", "energy_above_hull_meV_per_atom": 67, "magnetic_order": "none"}, "notes_on_the_results": {"notes": ["Within 1.5 eV of the Fermi level the density of states, per eV and atom and averaged over about 0.1 eV, is highest (0.43) at +0.70 eV. Within 1.5 eV of the Fermi level it is lowest (0.31) at −0.35 eV.", "The rest of the states lies in shells that aren't named, such as most elements' outer s, or in no orbital, as between the atoms. At the Fermi level it is so large that the named shells are a poor description. Most metals' empty p shells aren't projected on, so their neighbours' counts and shares take in part of that weight."]}, "run_times": {"this_property": ["Our DFT code, r²SCAN single point with density of states (16 atoms, 432 k-points, 1,936-point k-mesh for the density of states): 58 s on 16 vCPUs (AMD EPYC)."]}}